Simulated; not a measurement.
{"formula": "Ru5Sn7", "space_group": "I4mm", "property": "band gap", "method": {"name": "HSE06, without phonons or spin–orbit coupling", "program": "dft", "known_error": "In our tests HSE06 closed several narrow gaps, of up to 0.3 eV, and an optical one of 0.75 eV. A zero can also be false where the real crystal has a lower symmetry."}, "caution": "The crystal's structure or ground state is in some doubt; see the notes after the results.", "values": {"band_gap_eV": 0.0}, "structure": {"cell": {"a": 8.601, "c": 6.351}, "sites": [["Ru", "2a", 0, 0, 0], ["Ru", "8d", 0.2402, 0, 0.3009], ["Sn", "2a", 0, 0, 0.5902], ["Sn", "4b", 0, 0.5, 0.0664], ["Sn", "8c", 0.2144, 0.2144, 0.9685]], "relaxed_in": "r²SCAN", "starting_structure": "a calculated one from the Alexandria database"}, "ground_state": {"method": "r²SCAN", "program": "dft", "energy_above_hull_meV_per_atom": 64, "band_gap_eV": 0.0, "band_gap_with_spin_orbit_eV": 0.0, "magnetic_order": "ferromagnetic", "kind_of_order_is_decided_in_this_method": false}, "notes_on_the_results": {"notes": ["Neither spin has a gap at the Fermi level in HSE06.", "The remaining notes are on the crystal's structure and ground state.", "The magnetic order is undecided, since the lowest states are too close to rank with confidence. DFT often gives a metal weak moments that the real one lacks, so this one's may not be real."]}, "run_times": {"this_property": ["HSE06 single point with band energies (12 atoms, 5×5×5 k-mesh, bands at 12 k-points, spin-polarised): 3.5 min on 16 vCPUs (Intel Xeon)."]}}